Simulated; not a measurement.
{"formula": "FeRh4Zn2In", "space_group": "P4/mmm", "property": "magnetic moments under pressure", "method": {"name": "r²SCAN, from cells of slightly less and more volume with the shape and atoms relaxed, at 0 K", "program": "dft", "known_error": "In our tests of r²SCAN on three strongly magnetic metals, the net moment's fall with pressure was within 12% of the measured one in two of them, but three times too small in YFe₂, and in 29 crystals whose d ln m/d ln V was 1 or more, another meta-GGA found no magnetic order in half, and typically differed by a factor of two in the rest."}, "notes": ["The remaining notes are on the crystal's structure and ground state.", "r²SCAN puts the magnetic metals Cr, Fe and Co too low in energy beside many of their compounds, so one that has been made can seem unstable, most of all where that element is among its competing phases.", "r²SCAN can give a metal moments that are too large, or that the real one lacks, and can choose the wrong order."], "structure": {"cell": {"a": 4.286, "c": 6.14}, "sites": [["Fe", "1a", 0, 0, 0], ["Rh", "4i", 0, 0.5, 0.2383], ["Zn", "1b", 0, 0, 0.5], ["Zn", "1c", 0.5, 0.5, 0], ["In", "1d", 0.5, 0.5, 0.5]], "relaxed_in": "r²SCAN", "starting_structure": "a calculated one from the Open Quantum Materials Database"}, "values": {"log_moment_slope_with_log_volume": 0.52, "hydrostatic_bulk_modulus_GPa": 193}, "ground_state": {"method": "r²SCAN", "program": "dft", "energy_above_hull_meV_per_atom": 25, "magnetic_order": "ferromagnetic"}, "notes_on_the_results": {"notes": ["With 2% less and more volume (steps of 0.02 in ln V), and the shape and atoms relaxed, in the same magnetic order, the pressure changes by +4.05 and −3.67 GPa, which is a bulk modulus of 193 GPa. Each 1% of volume changes a by 0.33% and c by 0.33%.", "The integral of the spin density's size, which is 0.66 μB per atom, changes by −1.01% when squeezed and by +1.05% when stretched, so d ln m/d ln V is 0.52. The net moment changes by −0.030 and +0.032 μB per formula unit."]}, "run_times": {"this_property": ["r²SCAN relaxation in a fixed cell, 5 runs (8 atoms, 768 k-points, spin-polarised): from 7 s to 13 s (both of those: 1 step) on 16 vCPUs (AMD EPYC), summing to 48 s."]}}